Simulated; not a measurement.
{"material": "amorphous SiO₂/largely crystalline HfO₂ with an oxide layer of 75% Pa and 25% Ga", "family": "dipole layers between amorphous silica and largely crystalline hafnia", "design": {"dopant": "Pa", "codopant": "Ga", "share": 25}, "added_cations_1e14_per_cm2": {"Ga": 1.81, "Pa": 5.44}, "method": "Learned potentials made this structure. NEP89 quenched the two films, and PET-MAD relaxed them, and then, with every mass set to 25 u, melted the middle of the stack at 5000 K, held it at 3200 K for 4.5 ps, cooled it to 1400 K in 9 ps and then to 100 K, and relaxed it. r²SCAN at 500 eV (PAW, Γ point, dipole correction) then relaxed it for up to 12 steps, towards 0.12 eV/Å. Atoms tagged 0 stayed where the potentials put them, and those tagged 2 moved as one body. The undoped stacks' and crystalline oxides' values were calculated beforehand in the DFT code, with the same PAW files. A threshold shift is the vacuum step of a blank, which is the same stack with a layer of HfO₂, less this stack's.", "check_against_measurements": "This method missed its check: for six elements, differences between mean shifts were 0.32 V off, where 0.25 was allowed and predicting no change gives 0.44. That supports a large change's direction, and not its size. The other quantities are unchecked. No measured shift was compared for Ga. No measured shift was compared for Pa.", "limits": "There is no silicon channel, gate metal or fixed charge, and the layer was put at the interface by hand. The potentials have no explicit long-range electrostatics. PET-MAD's energies favour large dipoles more than r²SCAN's do, so it probably exaggerates differences between layers. The slab's free faces can set its gap. The melt's height is fixed by an assumed volume for each oxide, which the added thickness mostly repeats.", "note": "This is one small glass. Its step scatters from glass to glass by 0.6 to 1.2 V, depending on the layer, so only the mean of many is a prediction. A state's shares are as the DFT code divides it among the atoms, and another division would give other shares.", "zero_of_the_shifts": "The blank only adds HfO₂ to HfO₂, which should shift nothing, yet its vacuum step lies 0.26 ± 0.05 V from that of the stack with no layer, for an unknown cause. So the zero of these shifts is unsure by about that much, and those from the blank were mostly more negative than the measured ones. This layer's mean shift is negative from the blank and positive from the stack with no layer, so the calculation doesn't show which way it moves a threshold.", "threshold_shift_of_all_cells_V": {"mean": -0.136, "standard_error": 0.065, "cells": 128, "mean_from_the_stack_with_no_layer": 0.129}, "r2SCAN": {"vacuum_step_hafnia_less_silica_eV": -1.768, "slab_gap_eV": 3.192, "highest_filled_state_shares": {"O": 0.93, "Si": 0.0, "Hf": 0.02, "Pa": 0.05, "Ga": 0.0}, "lowest_empty_state_shares": {"O": 0.09, "Si": 0.0, "Hf": 0.0, "Pa": 0.91, "Ga": 0.0}, "threshold_shift_V": -0.057, "largest_force_left_eV_per_angstrom": 0.086, "dopants": {"Ga": {"effective_coordination_number": 4.36, "oxygen_bond_angstrom": 1.902, "share_of_its_oxygens_on_Si": 0.11, "share_of_its_oxygens_on_Hf": 0.44}, "Pa": {"effective_coordination_number": 5.1, "oxygen_bond_angstrom": 2.172, "share_of_its_oxygens_on_Si": 0.32, "share_of_its_oxygens_on_Hf": 0.4}}, "Si_O_Si_bridges": 43, "oxygens_on_one_Si": 10, "O_O_bonds": 0}, "structure_from_the_learned_potentials": {"cell_angstrom": [10.5, 10.5, 30.0], "elements": "O Si O O O O O O Si Si O O O Si O O O Si O O Si O O O Si Si O Si Si Si Si O O O O O O Si Si O Si O Si O O O O O Si Si O O O Si O O O Si O O Si O Si O O Si Si O O O O O Hf O O O Hf O O O O O O O O O Hf O Hf O O O O O O O Hf O O O O O Hf O Hf O O O Hf O Hf Hf Hf O O O Hf O Hf Hf O O O Hf Hf O Hf O Hf O O Hf O O O Hf O Hf Hf Hf O Hf O O O O O Pa O O Pa O O O Pa O O O Pa Ga O O O Ga O O Pa O O Pa", "tags": "11000011000111110101000110110001100010001001010111000100100101010110100021211122221122221212212211122111121222221212111121122122212211111212211111111111111111111111111111", "positions_angstrom": [[0.744, 3.906, 12.828], [0.803, 1.135, 9.563], [7.84, 9.416, 5.924], [8.157, 5.403, 7.713], [1.144, 0.239, 6.17], [3.814, 4.537, 5.911], [5.162, 9.18, 10.493], [7.738, 9.484, 10.663], [5.002, 1.686, 6.446], [2.759, 5.348, 6.873], [5.724, 2.92, 5.7], [6.969, 0.849, 12.571], [6.546, 0.974, 9.977], [4.246, 8.689, 11.748], [4.999, 4.684, 12.566], [7.092, 6.255, 11.624], [7.448, 3.324, 9.221], [9.988, 4.336, 13.76], [1.737, 1.59, 8.292], [2.782, 8.311, 11.08], [8.158, 5.497, 6.085], [0.932, 2.723, 5.972], [3.029, 6.828, 6.292], [9.065, 5.041, 10.15], [8.051, 10.18, 12.171], [9.995, 9.21, 8.976], [10.417, 8.56, 10.445], [1.568, 3.005, 11.778], [6.322, 9.556, 6.49], [4.019, 7.942, 6.908], [8.679, 4.283, 8.763], [4.875, 5.559, 10.318], [10.447, 4.96, 15.171], [1.177, 5.092, 6.772], [6.14, 9.698, 8.107], [0.122, 8.522, 5.927], [7.498, 3.731, 11.9], [4.744, 5.787, 8.77], [5.435, 4.437, 6.154], [9.903, 0.354, 9.025], [5.854, 6.12, 12.682], [5.652, 0.36, 5.829], [0.051, 3.935, 6.55], [4.873, 7.374, 12.487], [9.838, 3.474, 7.945], [5.06, 2.997, 10.373], [8.956, 8.503, 7.963], [1.578, 0.055, 10.501], [1.335, 9.066, 11.146], [6.144, 2.371, 9.352], [4.578, 7.365, 8.344], [5.369, 8.294, 6.076], [9.338, 4.465, 5.596], [8.266, 5.131, 11.583], [8.583, 6.984, 5.685], [2.973, 9.179, 6.817], [0.665, 2.459, 10.517], [1.333, 9.26, 6.774], [5.412, 1.902, 7.991], [2.805, 3.92, 11.249], [9.041, 8.372, 6.341], [3.184, 0.704, 15.142], [1.845, 1.586, 6.673], [9.253, 5.444, 12.82], [5.596, 4.886, 7.717], [4.373, 4.224, 11.141], [6.397, 9.896, 9.755], [3.397, 1.702, 6.263], [1.063, 9.124, 12.751], [3.217, 5.222, 8.456], [0.969, 8.95, 8.331], [6.674, 5.241, 5.456], [6.414, 7.726, 24.118], [6.013, 7.855, 15.81], [10.37, 5.987, 24.491], [1.076, 6.242, 20.398], [5.128, 7.646, 20.215], [4.352, 2.489, 20.709], [2.312, 9.483, 24.538], [5.117, 9.475, 24.488], [2.63, 4.228, 22.714], [10.411, 4.239, 22.528], [3.995, 9.408, 20.892], [6.748, 4.029, 19.037], [2.313, 5.978, 24.532], [7.886, 0.729, 22.727], [6.412, 0.726, 24.114], [7.558, 9.48, 24.544], [10.43, 4.344, 20.329], [10.417, 0.73, 22.531], [9.604, 0.287, 18.694], [10.362, 2.491, 24.482], [2.636, 0.728, 22.723], [6.447, 5.84, 14.169], [5.167, 7.72, 22.529], [7.889, 7.733, 22.733], [0.137, 1.06, 16.964], [1.712, 3.902, 19.615], [1.806, 2.411, 17.3], [5.16, 4.225, 22.522], [2.306, 2.482, 24.533], [6.371, 0.608, 15.22], [2.554, 9.662, 18.951], [9.116, 9.539, 20.923], [3.095, 2.485, 18.831], [10.419, 7.744, 22.538], [0.777, 1.968, 15.121], [7.883, 4.234, 22.721], [3.751, 5.977, 23.005], [7.554, 2.48, 24.533], [9.001, 5.983, 23.017], [1.163, 4.232, 24.111], [9.977, 6.025, 16.742], [5.166, 0.722, 22.527], [9.272, 7.707, 15.952], [5.116, 5.971, 24.483], [2.504, 5.881, 19.038], [4.58, 2.368, 17.238], [10.212, 7.728, 20.451], [7.724, 5.869, 19.104], [5.111, 2.478, 24.48], [5.889, 6.727, 18.395], [1.776, 1.129, 19.76], [1.168, 7.733, 24.121], [1.163, 0.732, 24.116], [6.446, 6.071, 20.725], [3.752, 9.479, 23.01], [7.558, 5.976, 24.542], [8.996, 2.483, 23.008], [1.483, 10.118, 17.383], [10.368, 9.491, 24.502], [3.747, 2.479, 23.003], [3.717, 4.62, 15.663], [3.987, 4.445, 18.746], [8.799, 7.757, 18.972], [5.326, 0.484, 20.399], [9.575, 4.92, 18.594], [6.408, 4.227, 24.11], [10.485, 0.645, 20.425], [9.005, 9.483, 23.022], [2.637, 7.731, 22.726], [5.255, 4.405, 20.356], [9.636, 2.5, 20.801], [9.089, 5.929, 20.908], [8.75, 2.13, 17.014], [2.06, 1.758, 12.686], [7.901, 9.062, 13.36], [0.676, 0.427, 13.744], [1.263, 6.318, 17.567], [6.831, 1.26, 19.372], [5.873, 5.863, 16.246], [7.419, 9.953, 17.404], [9.502, 0.405, 12.337], [3.889, 5.969, 20.834], [6.788, 2.055, 17.363], [8.97, 3.081, 14.039], [9.821, 10.391, 15.456], [4.767, 2.294, 13.795], [3.147, 2.741, 15.428], [8.079, 9.579, 19.094], [6.445, 9.232, 20.037], [3.431, 7.771, 18.906], [4.074, 0.518, 18.844], [4.792, 0.398, 14.161], [7.843, 5.727, 16.97], [1.064, 9.186, 20.204], [7.805, 9.144, 15.509], [4.144, 9.827, 12.875], [6.516, 3.57, 15.755], [6.897, 2.701, 13.674]]}, "structure_after_r2SCAN": {"cell_angstrom": [10.5, 10.5, 30.0], "elements": "O Si O O O O O O Si Si O O O Si O O O Si O O Si O O O Si Si O Si Si Si Si O O O O O O Si Si O Si O Si O O O O O Si Si O O O Si O O O Si O O Si O Si O O Si Si O O O O O Hf O O O Hf O O O O O O O O O Hf O Hf O O O O O O O Hf O O O O O Hf O Hf O O O Hf O Hf Hf Hf O O O Hf O Hf Hf O O O Hf Hf O Hf O Hf O O Hf O O O Hf O Hf Hf Hf O Hf O O O O O Pa O O Pa O O O Pa O O O Pa Ga O O O Ga O O Pa O O Pa", "tags": "11000011000111110101000110110001100010001001010111000100100101010110100021211122221122221212212211122111121222221212111121122122212211111212211111111111111111111111111111", "positions_angstrom": [[0.733, 3.83, 12.87], [0.811, 1.111, 9.557], [7.84, 9.416, 5.924], [8.157, 5.403, 7.713], [1.144, 0.239, 6.17], [3.814, 4.537, 5.911], [5.27, 9.079, 10.49], [7.83, 9.527, 10.593], [5.002, 1.686, 6.446], [2.759, 5.348, 6.873], [5.724, 2.92, 5.7], [7.142, 0.942, 12.545], [6.517, 0.958, 9.99], [4.279, 8.598, 11.678], [5.016, 4.589, 12.506], [7.105, 6.259, 11.58], [7.448, 3.324, 9.221], [9.949, 4.314, 13.737], [1.737, 1.59, 8.292], [2.84, 8.248, 10.949], [8.158, 5.497, 6.085], [0.932, 2.723, 5.972], [3.029, 6.828, 6.292], [9.098, 5.052, 10.128], [8.122, 10.184, 12.12], [9.995, 9.21, 8.976], [10.443, 8.51, 10.415], [1.537, 2.935, 11.791], [6.322, 9.556, 6.49], [4.019, 7.942, 6.908], [8.679, 4.283, 8.763], [4.853, 5.53, 10.317], [10.406, 4.92, 15.156], [1.177, 5.092, 6.772], [6.14, 9.698, 8.107], [0.122, 8.522, 5.927], [7.517, 3.758, 11.852], [4.744, 5.787, 8.77], [5.435, 4.437, 6.154], [9.903, 0.354, 9.025], [5.863, 6.04, 12.616], [5.652, 0.36, 5.829], [0.051, 3.935, 6.55], [4.85, 7.277, 12.465], [9.838, 3.474, 7.945], [5.035, 2.962, 10.342], [8.956, 8.503, 7.963], [1.602, 0.015, 10.472], [1.389, 8.996, 11.055], [6.15, 2.357, 9.343], [4.578, 7.365, 8.344], [5.369, 8.294, 6.076], [9.338, 4.465, 5.596], [8.295, 5.148, 11.545], [8.583, 6.984, 5.685], [2.973, 9.179, 6.817], [0.64, 2.421, 10.521], [1.333, 9.26, 6.774], [5.412, 1.902, 7.991], [2.77, 3.866, 11.264], [9.041, 8.372, 6.341], [3.022, 0.575, 14.984], [1.845, 1.586, 6.673], [9.299, 5.456, 12.771], [5.596, 4.886, 7.717], [4.33, 4.175, 11.095], [6.442, 9.879, 9.734], [3.397, 1.702, 6.263], [1.176, 8.984, 12.678], [3.217, 5.222, 8.456], [0.969, 8.95, 8.331], [6.674, 5.241, 5.456], [6.112, 7.499, 23.95], [5.92, 7.698, 15.646], [10.069, 5.761, 24.323], [0.826, 5.985, 20.363], [4.868, 7.445, 20.06], [4.069, 2.271, 20.545], [2.011, 9.257, 24.37], [4.816, 9.248, 24.319], [2.329, 4.002, 22.546], [10.11, 4.013, 22.36], [3.718, 9.201, 20.723], [6.477, 3.818, 18.854], [2.011, 5.751, 24.364], [7.585, 0.503, 22.559], [6.111, 0.5, 23.946], [7.257, 9.253, 24.376], [10.167, 4.115, 20.19], [10.116, 0.504, 22.363], [9.388, 0.059, 18.534], [10.061, 2.264, 24.314], [2.335, 0.502, 22.555], [6.458, 5.654, 14.087], [4.866, 7.494, 22.361], [7.588, 7.507, 22.565], [-0.105, 0.937, 16.836], [1.438, 3.684, 19.463], [1.602, 2.324, 17.106], [4.858, 3.999, 22.354], [2.005, 2.256, 24.365], [6.234, 0.489, 15.126], [2.297, 9.451, 18.757], [8.844, 9.304, 20.746], [2.833, 2.28, 18.673], [10.118, 7.518, 22.37], [0.662, 1.794, 14.976], [7.582, 4.008, 22.553], [3.449, 5.751, 22.837], [7.252, 2.253, 24.365], [8.7, 5.757, 22.849], [0.861, 4.005, 23.943], [9.738, 5.944, 16.685], [4.864, 0.495, 22.358], [9.087, 7.616, 15.853], [4.814, 5.744, 24.315], [2.236, 5.678, 18.974], [4.298, 2.215, 17.028], [9.987, 7.493, 20.284], [7.48, 5.652, 18.981], [4.81, 2.252, 24.312], [5.647, 6.532, 18.256], [1.497, 0.923, 19.555], [0.867, 7.507, 23.953], [0.862, 0.506, 23.948], [6.169, 5.848, 20.574], [3.451, 9.252, 22.842], [7.257, 5.75, 24.374], [8.695, 2.257, 22.84], [1.267, 9.965, 17.193], [10.067, 9.265, 24.334], [3.446, 2.253, 22.835], [3.692, 4.57, 15.54], [3.711, 4.243, 18.611], [8.57, 7.531, 18.798], [5.037, 0.277, 20.242], [9.332, 4.725, 18.468], [6.107, 4.001, 23.942], [10.232, 0.422, 20.266], [8.704, 9.257, 22.854], [2.336, 7.504, 22.558], [4.986, 4.191, 20.193], [9.364, 2.268, 20.628], [8.804, 5.713, 20.745], [8.552, 1.969, 16.928], [2.022, 1.682, 12.683], [7.797, 9.039, 13.244], [0.776, 0.19, 13.752], [0.948, 6.309, 17.608], [6.532, 1.112, 19.253], [5.679, 5.72, 16.122], [7.194, 9.839, 17.284], [9.639, 0.24, 12.328], [3.618, 5.76, 20.681], [6.568, 1.854, 17.258], [8.84, 3.15, 14.027], [9.63, 10.294, 15.336], [4.674, 2.218, 13.736], [2.988, 2.664, 15.298], [7.842, 9.346, 18.954], [6.18, 9.032, 19.868], [3.186, 7.56, 18.769], [3.817, 0.319, 18.665], [4.674, 0.35, 14.076], [7.633, 5.59, 16.856], [0.811, 8.964, 20.018], [7.662, 9.063, 15.374], [4.149, 9.75, 12.782], [6.393, 3.408, 15.705], [6.808, 2.774, 13.584]]}, "run_times": ["melt and quench of 2 cells with the learned potential PET-MAD, 64 runs (170 atoms): 2,707 to 6,638 s each on 4 vCPUs (AMD EPYC, Intel Xeon).", "r²SCAN relaxation, 128 runs (170 atoms): 291 to 1,567 s each on 16 vCPUs (AMD EPYC, Intel Xeon).", "HSE06 single point, 4 runs (170 atoms): 476 to 1,054 s each on 16 vCPUs (AMD EPYC, Intel Xeon)."]}